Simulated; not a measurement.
{"formula": "Bi2O2IBr", "space_group": "P4mm", "property": "refractive index and optical absorption", "method": {"name": "r²SCAN with spin–orbit coupling, by independent particles, with the shift that would give HSE06's gap without the coupling, and without excitons, local fields or phonons", "program": "dft", "known_error": "In our tests it missed 15 measured gaps of compounds of Tl, Pb or Bi by 0.4 eV on average, mostly too low, and eight refractive indices were 4% too high."}, "notes": ["Each transition is smeared by 0.1 eV, which limits how well an onset is placed.", "Local fields would lower the index and the absorption most for light polarised perpendicular to its layers. In our tests on four layered semiconductors, that index less the one within the layers was 0.2 to 0.6 too high, so a large birefringence may be half the real one, and a small one many times too small or of the wrong sign.", "The remaining notes are on the crystal's structure and ground state.", "The gap in r²SCAN+rVV10 is typically 20 to 30% too narrow, by our tests.", "With spin–orbit coupling a gap in r²SCAN+rVV10 is usually too narrow, so it needn't be nearer the real one than the gap without."], "structure": {"cell": {"a": 3.953, "c": 8.73}, "sites": [["Bi", "1a", 0, 0, 0], ["Bi", "1b", 0.5, 0.5, 0.2823], ["O", "2c", 0.5, 0, 0.1408], ["I", "1a", 0, 0, 0.4939], ["Br", "1b", 0.5, 0.5, 0.8224]], "relaxed_in": "r²SCAN+rVV10", "starting_structure": "a calculated one, made by putting other elements into a structure from the Materials Project or the Crystallography Open Database and relaxing it with the learned potential PET-OMat"}, "values": {"refractive_index_at_long_wavelengths": 2.65, "electronic_permittivity": 7.03, "refractive_index_at_589_nm": 2.92, "refractive_index_at_589_nm_by_polarisation": {"across c": 3.04, "along c": 2.68}, "birefringence_at_long_wavelengths": 0.257, "birefringence_at_589_nm": 0.357, "abbe_number": null, "onset_of_direct_absorption_at_1_per_μm_eV": 2.42, "onset_above_band_gap_eV": 0.54, "onset_of_direct_absorption_at_10_per_μm_eV": 2.97, "direct_absorption_at_589_nm_per_μm": 0, "efficiency_of_an_ideal_solar_cell_0.5_μm_thick_by_direct_absorption_percent": 11.4}, "ground_state": {"method": "r²SCAN+rVV10", "program": "dft", "energy_above_hull_meV_per_atom": 4, "magnetic_order": "none"}, "notes_on_the_results": {"notes": ["Every transition is moved up by 0.46 eV, which without the coupling would make the least direct gap 2.81 eV, as in HSE06. The coupling narrows r²SCAN's least direct gap by 0.64 eV, to 1.70 eV, which the shift makes 2.17 eV. It narrows r²SCAN's band gap by 0.42 eV, and the same change turns the 2.31 eV in HSE06 into 1.88 eV.", "Some polarisation reaches 1 per μm at 2.38 eV, and at 2.68 eV all of them do, a spread of 0.30 eV. By axis, it is first reached at 2.38 eV across c and 2.68 eV along c.", "Up to 9 eV, the mean ε₂, smoothed by 0.1 eV, has peaks of 8.8 at 3.9 eV, 9.6 at 5.0 eV and 8.3 at 5.9 eV.", "The mean index rises by 0.3043 from 656 to 486 nm, for an Abbe number of 6.3, which doesn't count, since the crystal absorbs at or near those wavelengths.", "Sunlight (AM1.5G) offers 17.4 mA/cm² above the band gap of 1.88 eV, of which a film 500 nm thick on a mirror, with no reflection at its front, absorbs 7.9 by direct transitions. With only the radiative loss of a perfect absorber with that gap, a film's efficiency would be 11.4%.", "Without the coupling, by the same functional and shift, absorption would reach 1 per μm at 2.97 eV, which is 0.66 eV above its band gap of 2.31 eV; the spread between polarisations would be 0.38 eV; the index at 589 nm would be 2.70; a film's efficiency would be 3.7%."]}, "run_times": {"this_property": ["r²SCAN single point, 2 runs (6 atoms): 6 s (64 k-points) and 7 s (294 k-points) on 4 vCPUs (AMD EPYC).", "r²SCAN single point with band energies, 2 runs (6 atoms, 64 k-points): 7 s (bands at 14 k-points) and 12 s (bands at 65 k-points) on 4 vCPUs (AMD EPYC).", "HSE06 single point (6 atoms, 64 k-points): 13 s on 16 vCPUs (Intel Xeon).", "r²SCAN+SOC single point with band energies (6 atoms, 64 k-points, with a search for the band edges over many further k-points): 8 s on 16 vCPUs (AMD EPYC).", "r²SCAN+SOC single point with independent-particle optics (6 atoms, 144 k-points, 18,000-point k-mesh for the optics, 120 bands): 7.7 min on 16 vCPUs (AMD EPYC).", "r²SCAN single point with independent-particle optics (6 atoms, 144 k-points, 18,000-point k-mesh for the optics, 60 bands): 71 s on 16 vCPUs (AMD EPYC).", "r²SCAN single point with independent-particle optics (6 atoms, 128 k-points, 60 bands, k·p interpolation between the k-points): 28 s on 4 vCPUs (AMD EPYC).", "Together these used 2.5 vCPU-hours."]}}